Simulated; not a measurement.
{"formula": "Mg(HSeO3)2", "space_group": "P2_1/c", "property": "band gap's change with temperature", "method": {"name": "the non-adiabatic theory of Allen, Heine and Cardona, with r²SCAN's electrons and harmonic phonons from displaced atoms in a supercell, and a learned potential's thermal expansion", "program": "VASP 6.6.1, with our DFT code for the Born charges, the electronic permittivity and the expansion's effect on the gap; UPET 0.3.1 for the learned potentials; phonopy 4.13.0 to test the phonons; and our own scripts for the force constants, the longest polar waves, Fröhlich's estimate and the expansion", "known_error": "In our tests on tetrahedral group IV, III–V and II–VI semiconductors, 12 slopes near 300 K were typically 12% off measurement, mostly too gentle, and 15 zero-point shifts 40% off (most against the values in Miglio et al., arXiv:2011.12765), mostly too large in size, but other crystals may err far more: in LiH the method missed nearly all of the gap's measured fall from 0 to 300 K."}, "notes": ["Each shift, and each change of the cell, is from the static crystal, whose atoms are at rest. A band edge's shift is positive upward in energy. The edges' wave vectors are the ground state's, and a real or warm crystal may order its valleys otherwise. Excitons, spin–orbit coupling and the phonons' anharmonicity are left out.", "The thermal expansion is by the quasi-harmonic approximation to first order, in the learned potential PET-MAD, on a structure that the potential relaxed and DFT didn't. Its strains are put on the cell that is given, and DFT gives their effect on the gap.", "Such potentials' expansions are typically 10 to 20% off measurement, and sometimes far more, and they often err on which axis expands more.", "The phonons were calculated in one supercell, of 88 atoms and with one wave vector for its electrons, and interpolated to a mesh of 16×16×8, with a correction for longer polar waves.", "A broadening of the levels by 20 meV leaves the polar phonons' part of the slope unsure by about 20%, and usually too steep.", "Fröhlich's binding, αħω, is what the field of the polar phonons alone would give a carrier at its band edge, and is only for comparison. Its mass is the square of the mean of √m over directions and over the edge's bands, a polar phonon's energy from the edge.", "A band edge's k is in the reciprocal vectors of the cell that is given.", "The gap at 300 K is the ground state's gap plus the shift, so it has that gap's error.", "The remaining notes are on the crystal's structure and ground state.", "The gap in r²SCAN is typically 20 to 30% too narrow, by our tests."], "caution": "Some of these results are doubtful; see the notes after them.", "structure": {"cell": {"a": 5.575, "b": 5.26, "c": 10.551, "beta": 120.91}, "sites": [["Mg", "2a", 0, 0, 0], ["H", "4e", 0.2965, 0.0394, 0.5273], ["Se", "4e", 0.3226, 0.6825, 0.3349], ["O", "4e", 0.1747, 0.5751, 0.7203], ["O", "4e", 0.2572, 0.7474, 0.4714], ["O", "4e", 0.314, 0.2166, 0.5675]], "relaxed_in": "r²SCAN", "starting_structure": "a measured one from the Crystallography Open Database"}, "values": {"slope_at_300_K_meV_per_K": -1.18, "zero_point_shift_meV": -781, "shift_at_300_K_meV": -988, "change_from_0_to_300_K_meV": -207, "band_gap_at_300_K_in_r²SCAN_eV": 3.9, "by_vibrations_at_a_fixed_lattice": {"slope_at_300_K_meV_per_K": -1.25, "zero_point_shift_meV": -769, "shift_at_300_K_meV": -988}, "by_thermal_expansion": {"slope_at_300_K_meV_per_K": 0.06, "zero_point_shift_meV": -13, "shift_at_300_K_meV": 0}, "valence_edge_at_a_fixed_lattice": {"at": "the zone-boundary point k = (0.5, 0.5, 0)", "slope_at_300_K_meV_per_K": 0.58, "zero_point_shift_meV": 371, "shift_at_300_K_meV": 481}, "conduction_edge_at_a_fixed_lattice": {"at": "the zone-boundary point k = (0.5, 0, 0)", "slope_at_300_K_meV_per_K": -0.67, "zero_point_shift_meV": -398, "shift_at_300_K_meV": -508}, "frohlich_coupling": {"hole": 7.1, "electron": 3.4}, "frohlich_binding_meV": {"hole": 501, "electron": 243}, "frohlich_mass_m_e": {"hole": 8.1, "electron": 1.9}, "mean_electronic_permittivity": 2.9, "mean_static_permittivity": 5.8, "mean_polar_phonon_meV": 70, "mean_phonon_meV": 75, "rms_displacement_along_one_axis_pm": {"H": {"0 K": 12.4, "300 K": 15.0}, "O": {"0 K": 6.5, "300 K": 11.9}, "Mg": {"0 K": 5.3, "300 K": 9.2}, "Se": {"0 K": 4.2, "300 K": 9.6}}, "volume_change_in_a_learned_potential_percent": {"0 K": 0.59, "300 K": 1.45}, "axes_change_at_300_K_in_a_learned_potential_percent": {"a": 0.78, "b": -0.04, "c": 0.79}}, "ground_state": {"method": "r²SCAN", "program": "our DFT code", "energy_above_hull_meV_per_atom": 0, "band_gap_eV": 4.89, "magnetic_order": "none"}, "notes_on_the_results": {"notes": ["Relaxed again for the vibrations, in the same cell, the atoms move by up to 0.01 Å.", "The crystal distorts, or has imaginary modes at rest or under a slight strain, in the learned potential PET-OMAD, which relaxes the structure in place of DFT.", "A second learned potential, PET-OMat, gives its own expansion, likewise of a structure that it relaxed, which moves the gap by −19 meV at 0 K and −8 meV at 300 K, with a slope of +0.046 meV/K.", "Halving that mesh moves the shifts at 0 and 300 K by 2 and 5 meV, and the slope by 0.02 meV/K.", "A hole couples so strongly that it may well trap itself, which this theory leaves out.", "In VASP's runs for the vibrations, the gap between the wave vectors of the ground state's edges is 4.82 eV before any shift."]}, "run_times": {"this_property": ["Our DFT code, r²SCAN single point (22 atoms, 36 k-points): 14 s on 4 vCPUs (Intel Xeon).", "Our DFT code, r²SCAN single point, 7 runs (22 atoms, 150 k-points): 6 to 13 s each on 16 vCPUs, summing to 54 s.", "Our DFT code, r²SCAN DFPT permittivity and Born charges with their ground state (22 atoms, 36 k-points, further k-points of its own for the field's response): 12 s on 16 vCPUs (AMD EPYC).", "The learned potential PET-OMAD, relaxation, and quasi-harmonic phonons in supercells (22-atom unit cell): 2.5 min on 16 vCPUs (AMD EPYC).", "The learned potential PET-MAD, relaxation, and quasi-harmonic phonons in supercells (22-atom unit cell): 3.7 min on 16 vCPUs (AMD EPYC).", "Our DFT code, r²SCAN single point with band energies, 7 runs (22 atoms, 36 k-points): from 5 s to 11 s (both of those: bands at 43 k-points) on 16 vCPUs, summing to 51 s.", "Our DFT code, r²SCAN single point with band energies, 3 runs (22 atoms, 36 k-points, bands at 5 k-points): 11 to 14 s each on 4 vCPUs (AMD EPYC), summing to 37 s.", "The learned potential PET-OMat, relaxation, and quasi-harmonic phonons in supercells (22-atom unit cell): 3.2 min on 16 vCPUs (AMD EPYC)."]}}